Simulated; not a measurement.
{"formula": "K3H2At3", "space_group": "P-1", "property": "electric field gradients and quadrupole couplings", "method": {"name": "r²SCAN+rVV10", "program": "dft", "known_error": "In our tests on 74 crystals, 83 quadrupole couplings of various elements lay typically 10% from the measured ones, and within 25% four times in five, though small ones can be far off."}, "notes": ["The gradients are for atoms at rest. Vzz is the tensor's principal value of largest size. A coupling is the size of eQVzz/h, for the isotope's tabulated quadrupole moment Q (Stone, IAEA, INDC(NDS)-0833, 2021). A site's number counts its element's sites in the structure's order.", "Spin–orbit coupling is left out, which can move the gradients at and beside At. In our tests it moved some heavy elements' by next to nothing, and Bi's in Bi₂Se₃ by over half.", "We haven't compared a gradient at At1 and At2 with measurement, so the known error doesn't cover it.", "Our tests had no ²H.", "The remaining notes are on the crystal's structure and ground state.", "The crystal's structure is within 0.1 Å of space group C2/m.", "Nearly all the compounds of At from which the hull is built are copies of like elements' compounds, so a missing competing phase is likelier than usual.", "Spin–orbit coupling, left out unless a result names it, is strong in At. In our r²SCAN tests it raised four astatides' formation energies by 0.2 eV per At atom, lowered KAtF₄'s by as much, and narrowed the astatides' gaps by up to 0.9 eV.", "The gap in r²SCAN+rVV10 is typically 20 to 30% too narrow, by our tests.", "With spin–orbit coupling a gap in r²SCAN+rVV10 is usually too narrow, so it needn't be nearer the real one than the gap without."], "structure": {"cell": {"a": 5.056, "b": 5.06, "c": 12.381, "alpha": 82.04, "beta": 82.53, "gamma": 89.51}, "sites": [["K", "1a", 0, 0, 0], ["K", "2i", 0.4045, 0.3981, 0.2919], ["H", "2i", 0.4497, 0.4509, 0.5164], ["At", "1e", 0.5, 0.5, 0], ["At", "2i", 0.0918, 0.0983, 0.7016]], "relaxed_in": "r²SCAN+rVV10", "starting_structure": "a guess, made by putting other elements into another crystal's structure, with its cell estimated from like compounds, by learned potentials and a fit to DFT's volumes"}, "values": {"sites": {"K1": {"Vzz_1e21_V_per_m2": 0.109, "asymmetry": 0.48, "Vzz_axis": "towards a neighbouring At", "isotope": "39K", "quadrupole_coupling_size_MHz": 0.159, "highest_NQR_line_MHz": 0.082}, "K2": {"Vzz_1e21_V_per_m2": 0.85, "asymmetry": 0.15, "Vzz_axis": "at 39° to the line to its nearest atom, an H", "isotope": "39K", "quadrupole_coupling_size_MHz": 1.24, "highest_NQR_line_MHz": 0.624}, "H": {"Vzz_1e21_V_per_m2": 2.97, "asymmetry": 0.06, "isotope": "2H", "quadrupole_coupling_size_MHz": 0.205, "highest_NQR_line_MHz": 0.157}, "At1": {"Vzz_1e21_V_per_m2": -0.74, "asymmetry": 0.18}, "At2": {"Vzz_1e21_V_per_m2": -3.41, "asymmetry": 0.15}}}, "ground_state": {"method": "r²SCAN+rVV10", "program": "dft", "energy_above_hull_meV_per_atom": 36, "magnetic_order": "none"}, "run_times": {"this_property": ["r²SCAN+rVV10 single point with electric field gradients (8 atoms, 144 k-points): 17 s on 16 vCPUs (Intel Xeon)."]}}